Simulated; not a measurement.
{"property": "core-level binding energies and their shifts (XPS)", "surface": "amorphous Si₃N₄ with 4.3 NH₂ and 4.3 NH per nm²", "species": "F2 (fluorine), after a reaction on the surface. It is split into 2 × F (bonded to the surface's Si). Within the adsorbate 1 F–F bond opened. Within the slab 2 Si–N bonds opened and 1 N–N bond formed.", "structure_from": "r²SCAN+rVV10 in our DFT code relaxed it, after a search with a learned potential. That search was for the whole adsorbate and met this product on the way, so other products may lie lower, and the barrier to it wasn't calculated. In that functional it lies at -5.67 eV from the clean slab and the free adsorbate.", "series": ["Core levels of the products of the adsorption of fluorinating gases on amorphous Si₃N₄ with 4.3 NH₂ and 4.3 NH per nm², changing the gas"], "slab": "The slab was cut from a glass that learned NEP potentials quenched from the melt, and that r²SCAN+rVV10 relaxed to zero stress. Its lower part is held, and the cut bonds there are capped with H. The learned PET-MAD-S 1.6 annealed both the glass and the slab's top, and r²SCAN+rVV10 then chose among several forms. Here its cell has 31 Si, 46 N, 28 H and 2 F in all, on 1.16 nm², which makes 0.86 of the added species per nm². This is one patch of 1.2 nm² of one glass, whose sites differ from each other and from other patches'. Its top has tetrahedra that share an edge, which may be unusually reactive. The clean face is metastable, as a rearranged form of a slab of 105 atoms lies about 2.9 eV lower in r²SCAN+rVV10.", "definition": "A binding energy is the energy that takes one electron out of that atom's core shell, with the other electrons relaxed and the nuclei held, as in the main line of an X-ray photoelectron spectrum (XPS). It counts from the clean face's vacuum level, with the substrate's own lines held where they are on the clean face, as spectra are aligned in practice. A measured spectrum counts from the sample's Fermi level, and so lies several eV lower, so it's the distances between the lines here, the substrate's included, that compare with one. A shift is this line less the other, so that a positive one is a higher binding energy. Its initial-state part is the change in the depth of the shell's Kohn–Sham level without a hole, and its final-state part is the rest, which is negative where the hole is better screened. Satellites, multiplets and vibrations are left out.", "method": "Plane-wave PAW DFT in VASP 6.6.1, in r²SCAN, HSE06 and PBEsol, all on that one structure, with a cutoff of 450 eV, real-space projectors, Gaussian smearing of 0.05 eV, the Γ point, and the Coulomb kernel cut off across the vacuum. The PAW files are Si_GW, N_GW, H and F. Each energy is the difference of two self-consistent total energies, with and without the hole (ΔSCF). The hole is spherical and has no spin, and the rest of the core is frozen. The runs have no spin. The electron leaves the slab. Our own classical correction turns the thin slab, with a hole in every cell, into a thick solid with one hole. It treats the hole as a charge in a layered dielectric (after Komsa and Pasquarello, Phys. Rev. Lett. 110, 095505, 2013), whose permittivity is the slab's own answer to a field in r²SCAN. With a hole the bands' fillings are held, with few or no empty bands, so VASP's warnings of too few bands and of their order are expected. The energy is minimised until a step gains under 3 meV, or for at most 16 steps (twice, if those still gain over 30), in PBEsol from the ground state's orbitals, and then in each other functional from the last one's. That aims at the state which grows out of the ground state, though where the hole pulls an empty level down, electrons can drift into it. Charges are Bader's, from critic2, and count the hole's own. They're only a rough guide to a shift, since a hole makes its atom's basin swell, and the border between two atoms of one element moves easily. So a species' gain of Bader electrons overstates what the hole draws from the slab, most of all where its atom is bonded to the surface. A bond here is a distance within about 0.4 Å of the sum of two covalent radii.", "scale": "The calculation gives only differences, so each functional is made to match one measured line of each element, which no shift depends on: F 1s at 694.31 eV in HF gas (as given by Beach, 1985); Si 2p3/2 at 107.1 eV in SiH4 gas (our estimate from the 107.3 eV that Ozaki et al., 2016 give for Si 2p, which we take for the doublet's centre); N 1s at 405.52 eV in NH3 gas (as given by Jana and Herbert, 2023).", "known_errors": "Our lab check was on OH, water and small molecules on oxides, half of them on TiO₂. r²SCAN missed 14 measured shifts between two lines of one element in one sample by 0.30 eV on average, or 11% of their mean size (HSE06 by 0.31 eV and PBEsol by 0.29 eV), and by 1.1 at most, and had the right sign in 14 of the 14 of 0.2 eV or more. It missed 4 distances between lines of unlike elements by 0.34 eV on average, or 0.16% (HSE06 by 0.26 eV and PBEsol by 0.53 eV), and by 0.5 at most. That met our own marks. It had no case like this one, with such a species on this sort of substrate, so these values' errors may be larger. On the molecules by which we chose the PAW files, r²SCAN's shifts differed on average from those of all-electron PySCF, whose whole core relaxes, by 0.03 eV for F (3%; 8 molecules; 0.01 eV in the final-state part alone), 0.18 eV for Si (7%; 6 molecules; 0.11 eV in the final-state part alone) and 0.04 eV for N (1%; 8 molecules; 0.02 eV in the final-state part alone). In tests on a few insulators and semiconductors, a line moved by 0.03 eV on average and 0.16 at most with the holes twice as far apart, at the same coverage (21 holes, in PBEsol); by 0.03 eV on average and 0.10 at most with a thicker slab (9 holes, in PBEsol); by 0.01 eV on average and 0.08 at most with a finer k-mesh (15 holes, in PBEsol); by 0.03 eV on average and 0.13 at most with a cutoff of 600 eV and exact projectors (9 holes, in r²SCAN). Between our thin slabs of one compound, the distance of the substrate's own lines from each other varies by up to about 0.4 eV (0.7 in SrTiO₃). No shift of a surface species from a free molecule was checked against measurements, and such a one also has the error of the face's vacuum level. The lines are for this coverage, and include the field of the species in the other cells. In three PBEsol tests outside metals, a quarter of the coverage moved a line by 0.14 to 0.37 eV, or 14 to 27% of the species' change to the vacuum level. A line also depends on its structure: bonds 0.02 Å shorter moved one molecule's Hf 4f by 0.22 eV.", "substrate": {"about": "Its own lines are of a hole on one atom near the clean slab's middle, which is only 5 Å under its outermost atoms, moved by their initial-state shifts to the mean of that element's atoms there.", "binding_energy_eV": {"Si 2p3/2": {"r²SCAN": 105.23, "HSE06": 105.27, "PBEsol": 105.11}, "N 1s": {"r²SCAN": 401.02, "HSE06": 401.07, "PBEsol": 401.17}}, "standard_deviation_of_those_atoms'_levels_in_r²SCAN_eV": {"Si": 0.29, "N": 0.36}, "electronic_permittivity_in_the_slab's_middle_in_r²SCAN": 4.1, "change_of_the_vacuum_level_from_the_clean_face's_in_r²SCAN_eV": 0.45}, "lines": [{"line": "F 1s", "atom": "F1", "which_is": "F, bonded to Si of the surface", "atoms_like_it_with_itself": 1, "bond_lengths_ang": {"surface Si": [1.61]}, "height_over_the_clean_face's_outermost_heavy_atom_ang": -0.3, "binding_energy_eV": {"r²SCAN": 689.62, "HSE06": 689.53, "PBEsol": 689.57}, "shifts": [{"from": "free F2's F bonded to F", "eV": {"r²SCAN": -7.12, "HSE06": -7.2, "PBEsol": -7.27}, "initial-state_part_in_r²SCAN_eV": -4.77, "final-state_part_in_r²SCAN_eV": -2.35}], "in_r²SCAN": {"bader_charge_without_and_with_the_hole_e": [-0.86, -0.05], "species'_gain_of_bader_electrons_with_the_hole": 0.18, "correction_for_the_hole's_images_already_included_eV": 2.37}}, {"line": "F 1s", "atom": "F2", "which_is": "F, bonded to Si of the surface", "atoms_like_it_with_itself": 1, "bond_lengths_ang": {"surface Si": [1.61]}, "height_over_the_clean_face's_outermost_heavy_atom_ang": -0.3, "binding_energy_eV": {"r²SCAN": 690.04, "HSE06": 689.95, "PBEsol": 689.97}, "shifts": [{"from": "free F2's F bonded to F", "eV": {"r²SCAN": -6.71, "HSE06": -6.79, "PBEsol": -6.87}, "initial-state_part_in_r²SCAN_eV": -4.41, "final-state_part_in_r²SCAN_eV": -2.3}], "in_r²SCAN": {"bader_charge_without_and_with_the_hole_e": [-0.86, -0.04], "species'_gain_of_bader_electrons_with_the_hole": 0.17, "correction_for_the_hole's_images_already_included_eV": 2.37}}, {"line": "Si 2p3/2", "atom": "Si3", "which_is": "surface Si bonded to 3 N, and to F of the species", "atoms_like_it_with_itself": 1, "bond_lengths_ang": {"N": [1.68, 1.69, 1.72], "species F": [1.61]}, "height_over_the_clean_face's_outermost_heavy_atom_ang": -1.8, "binding_energy_eV": {"r²SCAN": 105.49, "HSE06": 105.54, "PBEsol": 105.34}, "shifts": [{"from": "the substrate's own line", "eV": {"r²SCAN": 0.26, "HSE06": 0.27, "PBEsol": 0.23}, "initial-state_part_in_r²SCAN_eV": -0.12, "final-state_part_in_r²SCAN_eV": 0.38}], "in_r²SCAN": {"bader_charge_without_and_with_the_hole_e": [3.13, 3.19], "correction_for_the_hole's_images_already_included_eV": 2.21}}, {"line": "Si 2p3/2", "atom": "Si4", "which_is": "surface Si bonded to 3 N, and to F of the species", "atoms_like_it_with_itself": 1, "bond_lengths_ang": {"N": [1.73, 1.76, 1.76], "species F": [1.61]}, "height_over_the_clean_face's_outermost_heavy_atom_ang": -1.8, "binding_energy_eV": {"r²SCAN": 105.9, "HSE06": 105.96, "PBEsol": 105.74}, "shifts": [{"from": "the substrate's own line", "eV": {"r²SCAN": 0.67, "HSE06": 0.69, "PBEsol": 0.63}, "initial-state_part_in_r²SCAN_eV": 0.41, "final-state_part_in_r²SCAN_eV": 0.26}], "in_r²SCAN": {"bader_charge_without_and_with_the_hole_e": [3.1, 3.05], "correction_for_the_hole's_images_already_included_eV": 2.2}}, {"line": "N 1s", "atom": "N5", "which_is": "surface N bonded to N and 2 Si", "atoms_like_it_with_itself": 1, "bond_lengths_ang": {"N": [1.43], "Si": [1.72, 1.74]}, "height_over_the_clean_face's_outermost_heavy_atom_ang": -3.0, "binding_energy_eV": {"r²SCAN": 401.95, "HSE06": 401.99, "PBEsol": 402.11}, "shifts": [{"from": "the substrate's own line", "eV": {"r²SCAN": 0.93, "HSE06": 0.92, "PBEsol": 0.94}, "initial-state_part_in_r²SCAN_eV": 0.82, "final-state_part_in_r²SCAN_eV": 0.11}], "in_r²SCAN": {"bader_charge_without_and_with_the_hole_e": [-1.54, -1.23], "correction_for_the_hole's_images_already_included_eV": 2.14}}, {"line": "N 1s", "atom": "N6", "which_is": "surface N bonded to H, N and Si", "atoms_like_it_with_itself": 1, "bond_lengths_ang": {"H": [1.02], "N": [1.43], "Si": [1.68]}, "hydrogen_bonds": ["donated to N, 1.98 Å from the H"], "height_over_the_clean_face's_outermost_heavy_atom_ang": -1.6, "binding_energy_eV": {"r²SCAN": 402.25, "HSE06": 402.32, "PBEsol": 402.35}, "shifts": [{"from": "the substrate's own line", "eV": {"r²SCAN": 1.24, "HSE06": 1.25, "PBEsol": 1.19}, "initial-state_part_in_r²SCAN_eV": 0.87, "final-state_part_in_r²SCAN_eV": 0.37}], "in_r²SCAN": {"bader_charge_without_and_with_the_hole_e": [-1.24, -1.1], "correction_for_the_hole's_images_already_included_eV": 2.21}}], "agreement_of_the_functionals": {"shifts_whose_sign_they_agree_on": 6, "shifts_whose_sign_they_disagree_on": 0, "their_mean_span": "0.08 eV, or 3% of the shifts' mean size"}, "clean_face's_top_atoms'_binding_energies_in_r²SCAN_eV": ["N bonded to 2 H and Si, 1.0 Å deep: 402.50", "Si bonded to 4 N, 2.6 Å deep: 105.38", "N bonded to H and 2 Si, 2.2 Å deep: 401.38", "N bonded to 3 Si, 3.2 Å deep: 400.43", "N bonded to 3 Si, 3.0 Å deep: 401.13"], "structure": {"about": "In Å, with z along the outward normal. The atoms with lines are numbered, and the rest of the species and the slab's nearest atoms follow.", "cell_ang": [[10.728, 0.0, 0.0], [0.593, 10.854, 0.0], [0.0, 0.0, 20.0]], "atoms": ["F1 0.00 0.00 0.00", "F2 -2.63 0.82 0.01", "Si3 -2.52 0.14 -1.44", "Si4 0.14 0.51 -1.52", "N5 -1.74 -1.90 -2.63", "N6 -1.86 -1.39 -1.29", "H -1.53 -2.04 -0.59", "N -4.07 0.08 -2.10", "Si -2.88 -3.11 -3.04", "N -1.30 0.90 -2.39", "Si -0.17 -1.76 -3.39", "N 0.90 -0.83 -2.38", "N 0.88 2.08 -1.22", "N 0.18 -3.49 -3.25", "N -3.03 -2.87 -4.71", "Si 2.25 1.90 -2.28", "N 1.21 1.70 -3.69", "N -4.26 -2.88 -2.07", "H -5.06 1.88 -0.83", "N -0.62 -3.81 -0.56", "H -1.54 3.34 0.63", "Si -4.48 1.52 -3.01", "N -2.35 -4.72 -2.64", "Si -0.68 -4.55 -2.14", "Si -4.99 -1.35 -1.97", "Si -0.23 3.45 -1.29", "H 0.25 -3.31 -0.38", "N 3.13 0.46 -1.93", "Si -1.74 2.26 -3.49", "Si 2.58 -0.89 -2.90"]}, "run_times": ["the ground state of a slab in VASP, in PBEsol and then r²SCAN and then HSE06, with its answer to a field (107 atoms): 614 s on 16 vCPUs (AMD EPYC).", "a core hole of a slab in VASP, in PBEsol and then r²SCAN and then HSE06, 6 runs (107 atoms): 246 to 357 s each on 16 vCPUs (AMD EPYC, Intel Xeon)."]}